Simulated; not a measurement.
{"formula": "Sc2VCo2", "space_group": "C2/c", "property": "relaxed structure and formation energy", "method": {"name": "r²SCAN", "program": "dft", "known_error": "On magnetic metals in our tests, it missed measured formation enthalpies by 0.08 eV per atom and volumes by 2% on average. Its competing phases and elements may have used any of our builds. Put on one zero, their energies agreed within 0.13 meV per atom in nine of ten, but about one magnetic run in fifty ended in another state."}, "notes": ["A learned potential took the relaxation's first steps, and DFT finished it. No distortion of lower symmetry was looked for, except any that an order of spins or orbitals brings, so the crystal may be unstable against one.", "The hull is built from a list of measured and predicted phases of these elements, in the same method. Most of those were relaxed by a learned potential and then loosely by DFT, which in a few left the potential's cell as it was.", "In our tests the cohesive energies of 22 transition metals missed by 0.4 eV per atom on average, and a compound carries its elements' errors in proportion.", "The states at the Fermi level are averaged over about 0.1 eV.", "The formation energy is relative to hcp Sc (ferromagnetic in r²SCAN, unlike the real metal; the moments lower that metal by about 40 meV per Sc atom), bcc V and ferromagnetic fcc Co (lower in r²SCAN than its usual form).", "Our list of phases has no other structure of this formula, so none was compared.", "r²SCAN puts the magnetic metals Cr, Fe and Co too low in energy beside many of their compounds, so one that has been made can seem unstable, most of all where that element is among its competing phases. In our tests, the formation energies of CoSb, Co₂P, Zr₂Co, HfCo₂, FeGe, FeSi and Cr₃Si lay about 0.1 to 0.2 eV per atom above measured ones, but those of Pt's alloys with Cr or Fe (CrPt₃, FePt, FePt₃ and Fe₃Pt) lay about as far below."], "caution": "Some of these results are doubtful; see the notes after them.", "values": {"formation_energy_eV_per_atom": -0.123, "energy_above_hull_meV_per_atom": 116, "cohesive_energy_eV_per_atom": 4.56, "band_gap_eV": 0.0, "states_at_fermi_level_per_eV_per_atom": 0.83, "unenhanced_sommerfeld_coefficient_mJ_per_K2_per_mol_of_atoms": 1.95, "density_g_per_cm3": 5.4, "volume_Å3_per_atom": 15.91, "magnetic_order": "ferrimagnetic", "kind_of_order_is_decided_in_this_method": false, "net_moment_μB_per_formula_unit": 0.03, "dimensions_of_bonding": 3, "is_polar": false, "nearest_neighbours_Å": {"V–Co": 2.31, "Sc–Co": 2.74}, "neighbours": {"Sc": "6 Co at 2.74 to 2.87 Å, 4 V at 2.98 to 3.17 Å and 5 Sc (1 at 3.23, 2 at 3.27 and 2 at 3.34 Å)", "V": "4 Co (2 at 2.31 and 2 at 2.32 Å) and 8 Sc at 2.98 to 3.17 Å [distorted icosahedron]", "Co": "2 V at 2.31 and 2.32 Å, 1 Co at 2.32 Å and 6 Sc at 2.74 to 2.87 Å [1 more Co at 2.84 Å]"}, "shortest_distances_of_other_pairs_Å": {"V–V": 3.66}, "lowest_mixture_of_other_formulas": [{"formula": "ScCo", "space_group": "Pm-3m", "share_of_atoms": 0.667, "formation_energy_eV_per_atom": -0.295, "structure_is_from": "the Materials Project"}, {"formula": "V3Co", "space_group": "Pm-3n", "share_of_atoms": 0.267, "formation_energy_eV_per_atom": -0.16, "structure_is_from": "the Materials Project"}, {"formula": "Sc", "share_of_atoms": 0.067}], "energy_above_that_mixture_meV_per_atom": 116}, "structure": {"cell": {"a": 8.895, "b": 5.233, "c": 6.979, "beta": 101.59}, "sites": [["Sc", "8f", 0.1476, 0.1271, 0.1472], ["V", "4e", 0, 0.6053, 0.25], ["Co", "8f", 0.1368, 0.3594, 0.5005]], "relaxed_in": "r²SCAN", "before_relaxation": {"source": "a calculated one from the Alexandria database", "space_group": "C2/c", "cell": {"a": 8.962, "b": 5.202, "c": 6.997, "beta": 102.14}, "sites": [["Sc", "8f", 0.1473, 0.1315, 0.1476], ["V", "4e", 0, 0.6169, 0.25], ["Co", "8f", 0.1361, 0.3609, 0.4993]]}}, "notes_on_the_results": {"notes": ["The magnetic order is undecided, since the lowest states are too close to rank with confidence. DFT often gives a metal weak moments that the real one lacks, so this one's may not be real."]}, "run_times": {"relaxation_and_ground_state": ["The learned potential PET-OMat, first guess at the structure, which DFT may not use (10 atoms): 7 s on 4 vCPUs (Intel Xeon).", "r²SCAN single point, 2 runs (10 atoms): 11 s (196 k-points, light settings) and 31 s (75 k-points, spin-polarised) on 4 vCPUs (AMD EPYC).", "r²SCAN single point, 23 runs (spin-polarised): from 10 s (10 atoms, 196 k-points, light settings) to 1.7 min (20 atoms, 300 k-points) on 16 vCPUs (AMD EPYC), summing to 12 min.", "r²SCAN relaxation, 2 runs (spin-polarised): 35 s (10 atoms, 245 k-points, 6 steps) and 80 s (20 atoms, 140 k-points, 5 steps) on 16 vCPUs (AMD EPYC).", "r²SCAN single point (20 atoms, 100 k-points, spin-polarised, light settings): 1.9 min on 16 vCPUs (AMD EPYC).", "r²SCAN single point with band energies (10 atoms, 600 k-points, bands at 399 k-points, spin-polarised): 42 s on 16 vCPUs (AMD EPYC).", "Together these used 4.5 vCPU-hours."]}}